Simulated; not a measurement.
{"formula": "Ca2PdCu3Sb4", "space_group": "P-4m2", "property": "relaxed structure and formation energy", "method": {"name": "r²SCAN", "program": "dft", "known_error": "On compounds other than oxides and halides in our tests, it missed measured formation enthalpies by 0.06 eV per atom and volumes by 1.6% on average. Its competing phases and elements may have used any of our builds. Put on one zero, their energies agreed within 0.13 meV per atom in nine of ten, but about one magnetic run in fifty ended in another state."}, "notes": ["A learned potential took the relaxation's first steps, and DFT finished it. No distortion of lower symmetry was looked for, except any that an order of spins or orbitals brings, so the crystal may be unstable against one.", "The values with spin–orbit coupling rest on a further run, with no atom moved. All the others leave it out.", "The hull is built from a list of measured and predicted phases of these elements, in the same method. Most of those were relaxed by a learned potential and then loosely by DFT, which in a few left the potential's cell as it was.", "In our tests the cohesive energies of 22 transition metals missed by 0.4 eV per atom on average, and a compound carries its elements' errors in proportion.", "The states at the Fermi level are averaged over about 0.1 eV.", "A label such as Cu1 counts that element's sites, in the structure's order.", "Our list of phases has no other structure of this formula, so none was compared."], "structure": {"cell": {"a": 4.492, "c": 10.805}, "sites": [["Ca", "2g", 0, 0.5, 0.2302], ["Pd", "1a", 0, 0, 0], ["Cu", "1b", 0.5, 0.5, 0], ["Cu", "2g", 0, 0.5, 0.6342], ["Sb", "1c", 0.5, 0.5, 0.5], ["Sb", "1d", 0, 0, 0.5], ["Sb", "2g", 0, 0.5, 0.8664]], "relaxed_in": "r²SCAN", "before_relaxation": {"source": "a calculated one from the Alexandria database", "space_group": "P-4m2", "cell": {"a": 4.529, "c": 10.879}, "sites": [["Ca", "2g", 0, 0.5, 0.2273], ["Pd", "1a", 0, 0, 0], ["Cu", "1b", 0.5, 0.5, 0], ["Cu", "2g", 0, 0.5, 0.6348], ["Sb", "1c", 0.5, 0.5, 0.5], ["Sb", "1d", 0, 0, 0.5], ["Sb", "2g", 0, 0.5, 0.867]]}}, "values": {"formation_energy_eV_per_atom": -0.496, "energy_above_hull_meV_per_atom": 82, "cohesive_energy_eV_per_atom": 3.51, "band_gap_eV": 0.0, "states_at_fermi_level_per_eV_per_atom": 0.35, "unenhanced_sommerfeld_coefficient_mJ_per_K2_per_mol_of_atoms": 0.81, "density_g_per_cm3": 6.58, "volume_Å3_per_atom": 21.8, "magnetic_order": "none", "formation_energy_with_spin_orbit_eV_per_atom": -0.493, "band_gap_with_spin_orbit_eV": 0.0, "states_at_fermi_level_with_spin_orbit_per_eV_per_atom": 0.34, "dimensions_of_bonding": 3, "is_polar": false, "nearest_neighbours_Å": {"Cu–Sb": 2.51, "Pd–Sb": 2.67, "Ca–Sb": 3.34}, "neighbours": {"Ca": "8 Sb (4 at 3.34 and 4 at 3.68 Å), 2 Pd at 3.35 Å and 6 Cu (2 at 3.35 and 4 at 3.50 Å) [1 more Sb at 3.93 Å]", "Pd": "4 Sb at 2.67 Å, 4 Cu at 3.18 Å and 4 Ca at 3.35 Å", "Cu1": "4 Sb at 2.67 Å, 4 Pd at 3.18 Å and 4 Ca at 3.35 Å", "Cu2": "5 Sb (1 at 2.51 and 4 at 2.67 Å) and 4 Ca at 3.50 Å", "Sb1 and Sb2": "4 Cu at 2.67 Å, 4 Sb at 3.18 Å and 4 Ca at 3.68 Å [distorted cuboctahedron]", "Sb3": "3 Cu (1 at 2.51 and 2 at 2.67 Å), 2 Pd at 2.67 Å and 4 Ca at 3.34 Å [1 more Ca at 3.93 Å]"}, "lowest_mixture_of_other_formulas": [{"formula": "CaCuSb", "space_group": "P6_3/mmc", "share_of_atoms": 0.6, "formation_energy_eV_per_atom": -0.791, "structure_is_from": "the Materials Project"}, {"formula": "PdSb2", "space_group": "Pa-3", "share_of_atoms": 0.3, "formation_energy_eV_per_atom": -0.344, "structure_is_from": "the Materials Project"}, {"formula": "Cu", "share_of_atoms": 0.1}], "energy_above_that_mixture_meV_per_atom": 82}, "notes_on_the_results": {"notes": ["The formation energy is relative to fcc Ca, fcc Pd (ferromagnetic in r²SCAN, unlike the real metal; the moments lower that metal by about 10 meV per Pd atom), fcc Cu and rhombohedral Sb.", "No lower state came from starting with parallel spins."]}, "run_times": {"relaxation_and_ground_state": ["The learned potential PET-MAD, first guess at the structure, which DFT may not use (10 atoms): 15 s on 4 vCPUs (Intel Xeon).", "r²SCAN single point, 5 runs (10 atoms): from 7 s (144 k-points, light settings) to 18 s (144 k-points, spin-polarised, light settings) on 4 vCPUs (AMD EPYC), summing to 69 s.", "r²SCAN relaxation (10 atoms, 196 k-points, 5 steps): 8 s on 16 vCPUs (AMD EPYC).", "r²SCAN single point with band energies (10 atoms, 196 k-points, bands at 121 k-points): 15 s on 16 vCPUs (AMD EPYC).", "r²SCAN single point with density of states (10 atoms, 147 k-points, 1,176-point k-mesh for the density of states): 15 s on 16 vCPUs (AMD EPYC).", "r²SCAN+SOC single point with density of states (10 atoms, 147 k-points, 1,176-point k-mesh for the density of states): 54 s on 16 vCPUs (AMD EPYC).", "Together these used 30 vCPU-minutes."]}}